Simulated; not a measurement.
{"material": "amorphous SiO₂/largely crystalline HfO₂ with an oxide layer of Dy, at 10.9×10¹⁴ cations/cm²", "family": "thinner and thicker dipole layers between amorphous silica and largely crystalline hafnia", "design": {"dopant": "Dy", "codopant": null, "share": 50, "cations": 12}, "added_cations_1e14_per_cm2": {"Dy": 10.88}, "method": "Learned potentials made this structure. NEP89 quenched the two films, and PET-MAD relaxed them, and then, with every mass set to 25 u, melted the middle of the stack at 5000 K, held it at 3200 K for 4.5 ps, cooled it to 1400 K in 9 ps and then to 100 K, and relaxed it. r²SCAN in our DFT code at 500 eV (PAW, Γ point, dipole correction) then relaxed it for up to 12 steps, towards 0.12 eV/Å. Atoms tagged 0 stayed where the potentials put them, and those tagged 2 moved as one body. The undoped stacks' and crystalline oxides' values were calculated beforehand in our DFT code, with the same PAW files. A threshold shift is the vacuum step of a blank, which is the same stack with a layer of HfO₂, less this stack's. The learned potential is poor for open 4f shells, so it melted Y in place of Dy, and only the DFT relaxation tells the two apart. There Dy is trivalent, with its 4f electrons held in the core, so their levels are left out of the gap. The blank's layer has as many cations as this one. What HSE06 adds to the blank is taken from a blank with eight. No cell was tested for whether bonds still join the silica to the hafnia.", "check_against_measurements": "At this dose the method failed its check. With La, Al and Y, mean shifts from the blank were 0.37 V off, where predicting no shift gives 0.29, though the three came out in the measured order. From the stack with no layer, which wasn't the check's zero, they were 0.20 V off. The measured values were interpolated or scaled from other doses, and the other elements and quantities are unchecked at this one. Measured with Dy alone, in other stacks: about −0.25 V from a 1 nm cap, of which an unknown share reached the interface (Van Elshocht et al., Journal of Vacuum Science and Technology B 27, 209, 2009).", "limits": "There is no silicon channel, gate metal or fixed charge, and the layer was put at the interface by hand. The potentials have no explicit long-range electrostatics. PET-MAD's energies favour large dipoles more than r²SCAN's do, so it probably exaggerates differences between layers. The slab's free faces can set its gap. The melt's height is fixed by an assumed volume for each oxide, which the added thickness mostly repeats.", "note": "This is one small glass. Its step scatters from glass to glass by 0.6 to 1.2 V, depending on the layer, so only the mean of many is a prediction. A state's shares are as our DFT code divides it among the atoms, and another division would give other shares.", "caution": "Some of these results are doubtful; see the notes after them.", "zero_of_the_shifts": "The blank only adds HfO₂ to HfO₂, which should shift nothing, yet its vacuum step lies 0.41 ± 0.05 V from that of the stack with no layer, for an unknown cause. So the zero of these shifts is unsure by about that much, and those from the blank were mostly more negative than the measured ones.", "threshold_shift_of_all_cells_V": {"mean": -0.648, "standard_error": 0.07, "cells": 127, "mean_from_the_stack_with_no_layer": -0.243}, "r2SCAN": {"vacuum_step_hafnia_less_silica_eV": -0.086, "slab_gap_eV": 4.269, "highest_filled_state_shares": {"Si": 0.0, "O": 0.96, "Hf": 0.04, "Dy": 0.0}, "lowest_empty_state_shares": {"Si": 0.2, "O": 0.71, "Hf": 0.03, "Dy": 0.06}, "threshold_shift_V": -1.418, "largest_force_left_eV_per_angstrom": 0.953, "dopants": {"Dy": {"effective_coordination_number": 5.41, "oxygen_bond_angstrom": 2.261, "share_of_its_oxygens_on_Si": 0.25, "share_of_its_oxygens_on_Hf": 0.75}}, "Si_O_Si_bridges": 44, "oxygens_on_one_Si": 8, "O_O_bonds": 0}, "structure_from_the_learned_potentials": {"cell_angstrom": [10.5, 10.5, 31.0], "elements": "Si O Si O O O O O O Si O O Si O O O Si O O O Si O O O Si O O O O O Si O Si Si Si Si Si Si O O O O O Si Si O O O Si O O Si O Si Si O O Si O Si O O O O Si O O O O O Si O O Hf O O O O O O O O Hf Hf O Hf O O Hf O O O O O O O O O Hf Hf Hf Hf Hf Hf Hf O Hf O O O O O Hf Hf Hf Hf O O O Hf O O O Hf O O O Hf O O O O O Hf Hf O O O O Hf O Hf O O O Dy O Dy O Dy Dy Dy O O Dy O O O O O Dy O O O O O O O O Dy Dy Dy Dy Dy", "tags": "001010011000010001111111000001010000111000110110110101100110010001101110211221221112112121212112221212111221111211212211222211222212122112121221111111111111111111111111111111", "positions_angstrom": [[4.132, 8.754, 6.189], [2.688, 8.373, 5.487], [9.074, 0.606, 12.896], [7.721, 10.191, 6.55], [7.776, 1.412, 13.449], [3.812, 10.216, 6.797], [1.936, 1.716, 6.307], [4.208, 2.911, 10.486], [2.746, 1.88, 13.675], [5.612, 3.394, 6.901], [0.353, 2.418, 8.397], [10.269, 0.332, 6.903], [8.254, 7.881, 8.724], [6.349, 6.624, 14.584], [8.756, 3.938, 8.159], [3.432, 5.638, 8.607], [9.342, 2.672, 8.99], [1.657, 2.095, 10.674], [3.062, 9.946, 13.917], [6.917, 3.526, 10.788], [4.358, 6.481, 11.242], [5.22, 5.374, 10.432], [6.112, 3.586, 13.172], [1.45, 6.225, 10.341], [0.407, 1.832, 6.859], [3.043, 1.366, 8.577], [9.001, 9.326, 8.707], [4.945, 4.82, 6.477], [0.233, 7.231, 5.808], [8.638, 10.254, 11.582], [9.237, 6.753, 6.247], [3.626, 7.559, 10.243], [8.638, 3.799, 6.532], [2.546, 6.866, 9.232], [3.883, 5.871, 7.052], [1.753, 7.31, 6.334], [1.607, 5.636, 11.883], [6.387, 2.105, 13.852], [3.57, 0.572, 11.345], [9.83, 2.774, 6.032], [2.514, 5.866, 6.157], [5.71, 3.415, 8.505], [9.593, 2.897, 10.548], [0.409, 2.687, 11.47], [7.04, 8.724, 6.331], [0.086, 2.598, 18.254], [10.388, 1.626, 12.622], [8.46, 1.379, 8.513], [5.487, 3.816, 10.042], [9.742, 10.221, 14.081], [4.424, 7.41, 7.077], [8.652, 8.591, 11.6], [5.634, 8.903, 5.527], [6.624, 7.031, 13.057], [7.342, 4.202, 12.222], [9.16, 6.843, 7.87], [8.917, 5.226, 5.819], [3.148, 1.705, 10.198], [8.031, 7.743, 10.32], [3.354, 1.25, 7.008], [6.888, 8.104, 7.852], [10.095, 8.126, 12.025], [7.098, 3.296, 6.236], [4.581, 2.198, 6.497], [8.854, 0.055, 7.663], [5.17, 1.068, 13.483], [7.75, 1.555, 17.622], [1.863, 7.658, 7.954], [7.62, 8.284, 12.868], [5.187, 7.324, 12.33], [3.614, 0.689, 12.985], [8.114, 7.74, 5.584], [9.116, 1.516, 25.459], [6.289, 10.244, 21.37], [2.369, 5.065, 21.923], [6.307, 1.514, 25.509], [9.116, 5.019, 25.456], [10.272, 8.742, 20.848], [1.377, 3.265, 23.697], [3.872, 8.515, 25.46], [7.863, 4.616, 21.903], [7.452, 6.71, 20.073], [3.337, 8.676, 15.887], [10.411, 10.263, 25.085], [1.279, 8.96, 15.788], [6.537, 3.295, 20.982], [3.867, 1.521, 25.455], [10.194, 1.357, 20.903], [7.744, 1.516, 23.986], [7.412, 1.55, 21.901], [3.908, 6.764, 23.5], [4.933, 1.977, 20.97], [9.122, 8.517, 25.459], [5.166, 4.728, 21.549], [3.203, 8.484, 17.851], [3.864, 5.019, 25.46], [6.306, 5.014, 25.51], [3.902, 3.272, 23.5], [6.634, 3.316, 17.431], [5.161, 6.765, 25.086], [8.483, 8.383, 19.653], [2.495, 5.017, 23.984], [9.55, 3.275, 21.493], [3.554, 8.46, 20.104], [5.952, 6.681, 21.302], [6.627, 3.266, 23.696], [10.414, 6.766, 25.081], [9.306, 6.491, 15.148], [5.035, 8.494, 21.565], [2.351, 1.609, 21.775], [2.225, 1.184, 16.719], [9.153, 3.264, 23.502], [9.236, 1.272, 18.949], [1.546, 3.162, 16.953], [7.744, 5.016, 23.985], [3.43, 3.492, 21.39], [9.156, 10.264, 23.502], [1.057, 5.016, 25.507], [3.381, 3.696, 16.172], [0.987, 10.307, 21.394], [1.056, 1.514, 25.513], [6.313, 8.517, 25.511], [6.63, 10.265, 23.694], [5.156, 3.266, 25.083], [4.912, 10.061, 19.633], [6.033, 3.852, 19.17], [6.632, 6.767, 23.699], [5.164, 10.264, 25.084], [1.38, 10.266, 23.697], [3.906, 10.262, 23.503], [4.907, 9.91, 16.104], [9.156, 6.767, 23.499], [10.476, 4.795, 20.757], [2.499, 8.517, 23.986], [2.493, 1.516, 23.986], [3.043, 3.528, 19.376], [4.632, 6.752, 19.735], [1.383, 6.767, 23.692], [2.015, 7.071, 19.601], [10.407, 3.264, 25.086], [9.81, 9.958, 18.445], [7.748, 8.516, 23.987], [1.063, 8.514, 25.509], [2.271, 8.601, 21.848], [8.432, 3.084, 19.869], [10.428, 8.028, 14.158], [2.058, 10.103, 19.71], [0.92, 8.548, 18.174], [7.563, 10.337, 19.788], [10.13, 4.67, 14.248], [4.182, 1.511, 15.773], [9.846, 4.897, 18.635], [7.521, 8.668, 21.784], [3.533, 6.752, 15.684], [3.444, 5.576, 18.25], [6.181, 2.515, 15.4], [5.655, 5.139, 16.811], [5.048, 1.724, 17.733], [0.996, 6.242, 13.259], [3.24, 5.619, 12.108], [6.316, 10.274, 17.822], [7.366, 8.356, 17.818], [9.755, 7.11, 18.585], [8.256, 4.542, 17.164], [8.72, 3.87, 12.926], [7.235, 5.799, 12.214], [1.304, 5.059, 17.56], [0.904, 4.13, 12.062], [0.491, 2.948, 15.305], [4.609, 5.101, 14.961], [7.499, 6.55, 16.57], [3.556, 1.298, 19.274], [1.114, 0.783, 14.775], [0.849, 6.752, 21.402]]}, "structure_after_r2SCAN": {"cell_angstrom": [10.5, 10.5, 31.0], "elements": "Si O Si O O O O O O Si O O Si O O O Si O O O Si O O O Si O O O O O Si O Si Si Si Si Si Si O O O O O Si Si O O O Si O O Si O Si Si O O Si O Si O O O O Si O O O O O Si O O Hf O O O O O O O O Hf Hf O Hf O O Hf O O O O O O O O O Hf Hf Hf Hf Hf Hf Hf O Hf O O O O O Hf Hf Hf Hf O O O Hf O O O Hf O O O Hf O O O O O Hf Hf O O O O Hf O Hf O O O Dy O Dy O Dy Dy Dy O O Dy O O O O O Dy O O O O O O O O Dy Dy Dy Dy Dy", "tags": "001010011000010001111111000001010000111000110110110101100110010001101110211221221112112121212112221212111221111211212211222211222212122112121221111111111111111111111111111111", "positions_angstrom": [[4.132, 8.754, 6.189], [2.688, 8.373, 5.487], [9.084, 0.608, 12.787], [7.721, 10.191, 6.55], [7.749, 1.414, 13.204], [3.812, 10.216, 6.797], [1.936, 1.716, 6.307], [4.286, 2.774, 10.508], [2.642, 1.127, 13.651], [5.612, 3.394, 6.901], [0.353, 2.418, 8.397], [10.269, 0.332, 6.903], [8.254, 7.881, 8.724], [6.402, 6.562, 14.35], [8.756, 3.938, 8.159], [3.432, 5.638, 8.607], [9.342, 2.672, 8.99], [1.706, 2.001, 10.693], [3.67, 9.305, 13.426], [7.04, 3.494, 10.669], [4.408, 6.469, 11.178], [5.209, 5.27, 10.431], [6.157, 3.614, 12.923], [1.491, 6.203, 10.346], [0.407, 1.832, 6.859], [3.043, 1.366, 8.577], [9.001, 9.326, 8.707], [4.945, 4.82, 6.477], [0.233, 7.231, 5.808], [8.684, 10.267, 11.452], [9.237, 6.753, 6.247], [3.665, 7.55, 10.193], [8.638, 3.799, 6.532], [2.546, 6.866, 9.232], [3.883, 5.871, 7.052], [1.753, 7.31, 6.334], [1.65, 5.607, 11.89], [6.346, 2.077, 13.536], [3.589, 0.351, 11.151], [9.83, 2.774, 6.032], [2.514, 5.866, 6.157], [5.71, 3.415, 8.505], [9.659, 2.913, 10.532], [0.473, 2.665, 11.459], [7.04, 8.724, 6.331], [0.108, 2.659, 17.973], [10.401, 1.613, 12.582], [8.46, 1.379, 8.513], [5.534, 3.727, 10.059], [9.646, 10.225, 14.018], [4.424, 7.41, 7.077], [8.777, 8.617, 11.494], [5.634, 8.903, 5.527], [6.818, 6.99, 12.865], [7.51, 4.179, 12.1], [9.16, 6.843, 7.87], [8.917, 5.226, 5.819], [3.186, 1.604, 10.198], [8.062, 7.727, 10.304], [3.354, 1.25, 7.008], [6.888, 8.104, 7.852], [10.268, 8.243, 11.83], [7.098, 3.296, 6.236], [4.581, 2.198, 6.497], [8.854, 0.055, 7.663], [5.132, 1.066, 13.171], [7.872, 1.521, 17.112], [1.863, 7.658, 7.954], [7.843, 8.236, 12.815], [5.443, 7.305, 12.064], [3.708, 0.231, 12.762], [8.114, 7.74, 5.584], [9.162, 1.418, 24.948], [6.392, 10.139, 20.884], [2.404, 4.969, 21.418], [6.353, 1.416, 24.998], [9.163, 4.92, 24.945], [10.387, 8.702, 20.301], [1.423, 3.167, 23.186], [3.918, 8.417, 24.949], [7.891, 4.6, 21.401], [7.579, 6.607, 19.421], [3.475, 8.539, 15.393], [10.457, 10.165, 24.574], [1.469, 8.985, 15.393], [6.591, 3.208, 20.556], [3.913, 1.423, 24.944], [10.272, 1.273, 20.455], [7.79, 1.418, 23.475], [7.451, 1.435, 21.411], [3.954, 6.666, 22.989], [4.972, 1.939, 20.47], [9.169, 8.419, 24.948], [5.209, 4.659, 21.075], [3.36, 8.258, 17.418], [3.91, 4.921, 24.949], [6.352, 4.916, 24.999], [3.948, 3.174, 22.989], [6.705, 3.253, 17.035], [5.207, 6.667, 24.574], [8.594, 8.34, 19.174], [2.542, 4.918, 23.473], [9.64, 3.192, 21.005], [3.695, 8.354, 19.708], [6.134, 6.551, 20.767], [6.673, 3.168, 23.185], [10.46, 6.667, 24.57], [9.294, 6.586, 15.015], [5.174, 8.356, 21.134], [2.41, 1.491, 21.278], [2.321, 1.201, 16.703], [9.199, 3.166, 22.991], [9.307, 1.212, 18.508], [1.749, 3.239, 16.941], [7.79, 4.918, 23.474], [3.499, 3.433, 20.863], [9.202, 10.166, 22.99], [1.104, 4.918, 24.996], [3.429, 3.663, 15.773], [1.097, 10.254, 20.93], [1.103, 1.416, 25.002], [6.359, 8.419, 25.0], [6.676, 10.166, 23.182], [5.202, 3.168, 24.572], [5.047, 9.956, 19.187], [6.16, 3.844, 18.761], [6.678, 6.669, 23.188], [5.21, 10.166, 24.573], [1.426, 10.168, 23.186], [3.953, 10.164, 22.991], [4.887, 9.904, 15.764], [9.203, 6.669, 22.988], [10.519, 4.742, 20.296], [2.545, 8.419, 23.474], [2.539, 1.418, 23.475], [2.951, 3.367, 18.858], [4.791, 6.693, 19.253], [1.429, 6.669, 23.18], [2.147, 6.993, 19.192], [10.453, 3.166, 24.575], [10.007, 9.998, 17.858], [7.795, 8.418, 23.476], [1.11, 8.416, 24.997], [2.342, 8.51, 21.379], [8.459, 2.994, 19.448], [10.419, 8.042, 13.984], [2.195, 9.954, 19.256], [1.075, 8.482, 17.789], [7.712, 10.321, 19.303], [10.084, 4.673, 14.39], [4.132, 1.5, 15.46], [9.826, 4.911, 18.229], [7.633, 8.537, 21.22], [3.602, 6.577, 15.343], [3.531, 5.881, 17.605], [6.1, 2.535, 15.062], [5.712, 5.074, 16.454], [5.172, 1.696, 17.365], [0.946, 6.199, 13.211], [3.295, 5.695, 12.145], [6.42, 10.279, 17.356], [7.503, 8.414, 17.365], [9.869, 7.101, 18.163], [8.376, 4.47, 16.616], [8.81, 3.814, 12.922], [7.478, 5.773, 12.034], [1.293, 5.174, 17.147], [1.057, 4.069, 12.012], [0.624, 2.976, 15.25], [4.737, 4.942, 14.574], [7.5, 6.527, 16.322], [3.599, 1.162, 18.812], [0.888, 0.835, 14.935], [0.93, 6.667, 20.934]]}, "notes_on_the_results": {"known_limit": "Where our DFT code holds a lanthanide's 4f shell in the core, it uses pslibrary's PAW files with an added f projector. That projector was set by agreement with VASP, so a repeat in VASP isn't wholly independent. "}, "run_times": ["melt and quench of 2 cells with the learned potential PET-MAD, 64 runs (174 atoms): 2,479 to 5,408 s each on 4 vCPUs (AMD EPYC, Intel Xeon).", "r²SCAN relaxation in our DFT code, 127 runs (174 atoms): 151 to 1,354 s each on 16 vCPUs (AMD EPYC, Intel Xeon).", "HSE06 single point in our DFT code, 4 runs (174 atoms): 646 to 1,273 s each on 16 vCPUs (AMD EPYC, Intel Xeon)."]}